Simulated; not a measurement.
{"formula": "Zr3FeB7", "space_group": "Cmcm", "property": "Bader charges", "method": {"name": "r²SCAN, with Bader's analysis of the density", "program": "our DFT code", "known_error": "In our tests on over 100 crystals, our DFT code's and VASP's mean charges of an element differed by 0.01 e in the median, and by about 0.3 e at most, in perchlorates, where our DFT code's match a calculation with all the electrons."}, "notes": ["Sites are numbered by element in the order of the structure's list, and are given only where an element's atoms differ by 0.05 e or more.", "A Bader charge is not an oxidation state: in a salt it's usually smaller, and in an alloy it also counts how the atoms share the space.", "Our own script averages the atoms' charges, and gives any maximum of the density on a bond between two like atoms of a non-metal or metalloid to those atoms.", "Electrons between the atoms, as in an electride, count as an atom's unless the density has a maximum there.", "The remaining notes are on the crystal's structure and ground state.", "r²SCAN puts the magnetic metals Cr, Fe and Co too low in energy beside many of their compounds, so one that has been made can seem unstable, most of all where that element is among its competing phases.", "r²SCAN can give a metal moments that are too large, or that the real one lacks, and can choose the wrong order."], "structure": {"cell": {"a": 3.289, "b": 14.863, "c": 8.997}, "sites": [["Zr", "4c", 0, 0.2459, 0.25], ["Zr", "8f", 0, 0.1058, 0.5551], ["Fe", "4c", 0, 0.049, 0.25], ["B", "4c", 0, 0.4456, 0.25], ["B", "8f", 0, 0.2736, 0.5329], ["B", "8f", 0, 0.3688, 0.6519], ["B", "8f", 0, 0.4827, 0.5936]], "relaxed_in": "r²SCAN", "starting_structure": "a calculated one from the Alexandria database"}, "values": {"mean_charges_e": {"Zr": 1.65, "Fe": 0.41, "B": -0.76}, "charges_of_unlike_sites_e": {"Zr1": 1.59, "Zr2": 1.68, "B1": -1.03, "B2": -0.87, "B3": -0.63, "B4": -0.65}, "mean_basin_volumes_Å3": {"Zr": 12.3, "Fe": 9.3, "B": 9.1}}, "ground_state": {"method": "r²SCAN", "program": "our DFT code", "energy_above_hull_meV_per_atom": 74, "magnetic_order": "antiferromagnetic"}, "run_times": {"this_property": ["Our DFT code, r²SCAN single point with Bader charges (44 atoms, 224 k-points, spin-polarised): 2.5 min on 16 vCPUs (AMD EPYC)."]}}